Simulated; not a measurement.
{"formula": "Dy2OS2", "space_group": "P2_1/c", "property": "point defect", "of": {"defect": "Mg on Dy's site", "site": ["Dy", "4e", 0.0763, 0.1434, 0.3218]}, "method": {"name": "DD-RSH-CAM supercell at one k-point, with the atoms held where r²SCAN left them after a search in PBEsol, and corrected for its size", "program": "VASP 6.6.1, with our DFT code for the band gap and the permittivities, and pydefect 0.10.1 for the correction", "known_error": "Four deep acceptors' levels were 0.4 to 1.2 eV deeper than measured."}, "notes": ["VASP then ran DD-RSH-CAM on two of the defect's structures and on the perfect cell, with the atoms held. Those are the states that were stable in r²SCAN or might become so, and the hybrid hasn't tested any other charge. The valence-band top is the perfect cell's highest level, moved by r²SCAN's step from its k-point to the true top, and the gap of 4.0 eV is DD-RSH-CAM's by our DFT code. The 4f electrons of Dy are held in the core, so any band edge, level or trapping that they would bring is left out. DD-RSH-CAM's share of exact exchange falls from 100% at short range to 17% at long range, which is the inverse of the crystal's electronic permittivity, and is half way between at 0.4 Å.", "Only the nearest neighbours are listed, so longer bonds may be left out.", "In our tests on nine oxides of Zn, Cd or main-group metals, DD-RSH-CAM's gap was always wider than the measured one, by 0.7 eV on average. So this gap may be too wide, and levels may lie nearer one edge or both than is given.", "The remaining notes are on the crystal's structure and ground state.", "Dy is calculated as trivalent, with its 4f electrons held in the core, so their moment and levels are left out. Its PAW file is pslibrary's, regenerated with an added f projector that was set by agreement with VASP.", "The gap in r²SCAN is usually too narrow, but the 4f levels that are left out, above all Pr's and Tb's, can really lie inside a wide gap, and make the real one narrower still."], "values": {"host_band_gap_eV": 3.96, "stable_charges": [0, -1], "further_charges_may_be_stable": true, "transition_levels": [{"charges": "0/-1", "above_valence_band_eV": 0.45, "below_conduction_band_eV": 3.5}]}, "structure": {"cell": {"a": 8.256, "b": 6.879, "c": 6.849, "beta": 99.44}, "sites": [["Dy", "4e", 0.0763, 0.1434, 0.3218], ["Dy", "4e", 0.3613, 0.5539, 0.2497], ["O", "4e", 0.1166, 0.0871, 0.6498], ["S", "4e", 0.1801, 0.6344, 0.5754], ["S", "4e", 0.4236, 0.2229, 0.4697]], "relaxed_in": "r²SCAN", "starting_structure": "a measured one from the Crystallography Open Database"}, "ground_state": {"method": "r²SCAN", "program": "our DFT code", "energy_above_hull_meV_per_atom": 9, "magnetic_order_without_4f_moments": "none"}, "notes_on_the_results": {"notes": ["Charges from +1 to −1 were calculated, in a supercell of 60 atoms whose images lie 9.7 Å apart. There, at one mean-value k-point, away from Γ, VASP relaxed ten defect structures with PBEsol, and then, with r²SCAN, the best at each charge that the defect held. A relaxation stops, often at its first step in the second functional, once it is predicted to gain under 4 meV more in the first or 8 meV in the second, and that gain is counted. One that runs out of steps may have up to 50 meV left. The size correction (after Kumagai and Oba) uses a static permittivity of 15.8 to 16.8 by axis. Of two sites it is on the one that is lowest at a charge of −1, by 0.02 eV in PBEsol. Its other charges were started only there, and on another site its levels may differ.", "As the Fermi level rises through the gap, the defect's charge goes from 0 to −1. (0/−1) lies 0.45 eV above the valence-band top and 3.50 eV below the conduction-band bottom. No positive state was found to be stable in the gap (but no starting structure put a second hole into the first one's distortion).", "Counting from the valence-band top, the study from r²SCAN's energies, in HSE06's gap of 3.5 eV, has (0/−1) at 0.36 eV. That puts (0/−1) 3.18 eV below HSE06's conduction-band bottom. That study's energy at a charge of 0 isn't plain r²SCAN's, whose self-interaction tends to spread a carrier. The trapped hole's energy is taken from its orbital, as calculated in the same structure without that carrier.", "At a charge of −1, it has 3 O at 2.14 to 2.18 Å and 2 S at 2.70 to 2.75 Å, where Dy had 3 O at 2.25 to 2.28 Å and 3 S at 2.78 to 2.93 Å (of which 1 S is now 3.14 Å away). At a charge of 0, with one unpaired electron and 73% of the atoms' spin on two S, it has 3 O at 2.10 to 2.19 Å and 2 S at 2.63 to 2.69 Å, where Dy had 3 O at 2.25 to 2.28 Å and 3 S at 2.78 to 2.93 Å (of which 1 S is now 3.15 Å away).", "With self-interaction taken out, the study in r²SCAN traps a hole 0.36 eV from the valence-band top, at a charge of 0. Methods can differ by half an eV or more on such a carrier, even on one structure."]}, "run_times": {"this_property": ["Our DFT code, r²SCAN DFPT permittivity and Born charges with their ground state (20 atoms, 30 k-points, 288-point k-mesh for the field's response in a reduced basis): 7.2 min on 16 vCPUs (AMD EPYC).", "Our DFT code, RPA@r²SCAN dielectric matrix at one q-point with its ground state (20 atoms, 2 k-points, 1,601 empty bands, 150 eV screening cutoff): 56 s on 16 vCPUs (AMD EPYC).", "Our DFT code, DD-RSH-CAM single point (20 atoms, 30 k-points): 2.6 min on 16 vCPUs (AMD EPYC).", "Our DFT code, DD-RSH-CAM's screened stand-in single point with band energies (20 atoms, 30 k-points, bands at 1 k-point): 3.1 min on 16 vCPUs (AMD EPYC).", "Our DFT code, r²SCAN single point (20 atoms, 30 k-points): 12 s on 4 vCPUs (AMD EPYC).", "Our DFT code, HSE06 single point with band energies (20 atoms, 30 k-points, bands at 1 k-point): 2.5 min on 16 vCPUs (AMD EPYC).", "Our DFT code, r²SCAN single point with band energies (20 atoms, 54 k-points, bands at 4 k-points): 19 s on 4 vCPUs (AMD EPYC).", "Our DFT code, r²SCAN DFPT Γ-point phonons, permittivity and Born charges with their ground state (20 atoms, 30 k-points, 288-point k-mesh for the field's response in a reduced basis): 11 min on 16 vCPUs (AMD EPYC).", "pydefect, finite-size charge corrections, 20 runs: 2 to 6 s each on 4 vCPUs, summing to 65 s.", "Its runs, timed or not, include those on the perfect crystal, and the semilocal search for the defect's structures."]}}